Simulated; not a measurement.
{"formula": "SrNbO3", "space_group": "Pm-3m", "property": "electron–phonon coupling and superconductivity", "method": {"name": "An attempt at harmonic phonons and their coupling to the electrons by linear response in r²SCAN, without spin–orbit coupling", "program": "dft", "known_error": "In our tests, several metals that have been made had an imaginary phonon in PBEsol, and of the 48 that didn't, three had one in r²SCAN."}, "notes": ["The remaining notes are on the crystal's structure and ground state.", "A measured crystal that otherwise matches it is reported with a distortion to a lower symmetry, which the calculated one lacks."], "values": {"electron_phonon_coupling_lambda": null, "superconducting_temperature_K": null}, "structure": {"cell": {"a": 4.038}, "sites": [["Sr", "1a", 0, 0, 0], ["Nb", "1b", 0.5, 0.5, 0.5], ["O", "3c", 0, 0.5, 0.5]], "relaxed_in": "r²SCAN", "starting_structure": "a calculated one from the Materials Project"}, "ground_state": {"method": "r²SCAN", "program": "dft", "energy_above_hull_meV_per_atom": 4, "magnetic_order": "none"}, "notes_on_the_results": {"notes": ["No value is given. In r²SCAN it has an imaginary harmonic phonon, of 11.3i meV at q = (0.5, 0.5, 0) in the reciprocal axes of the cell that is given. The crystal may distort, or be held by its atoms' own motion, or the functional may be wrong. In that phonon, O has 100% of the atoms' mean square displacement. Of the mean square motion between O and its nearest neighbours (Nb), nearly all is across the bonds. The run stops at the first phonon past about 2.5i meV, so any that it hadn't reached may be more strongly imaginary. There were 2 runs, in which the phonons' mesh, the k-points and the Fermi surface's mesh stood for supercells of the following widths. At 12, 36 and 97 Å, some phonons came out imaginary between the calculated wavevectors. The run at 14, 42 and 112 Å gave this result."]}, "run_times": {"this_property": ["r²SCAN single point, 2 runs (5 atoms): 4 s (1,372 k-points) and 5 s (128 k-points) on 4 vCPUs (AMD EPYC).", "r²SCAN relaxation (5 atoms, 9×9×9 k-mesh, 4 steps): 7 s on 4 vCPUs (AMD EPYC).", "r²SCAN DFPT electron–phonon coupling with its ground state, Boltzmann resistivity and Eliashberg equations, stopped early after an imaginary phonon, 2 runs (5 atoms): 7.6 min (864 k-points, 32-point q-mesh) and 8.9 min (9×9×9 k-mesh, 3×3×3 q-mesh) on 16 vCPUs (AMD EPYC).", "Together these used 4.4 vCPU-hours."]}}